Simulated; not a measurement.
{"formula": "Ti8PdSi2Sb4", "space_group": "I-42m", "property": "electric field gradients and quadrupole couplings", "method": {"name": "r²SCAN", "program": "our DFT code", "known_error": "In our tests on 74 crystals, none a known magnet or with a U, 83 quadrupole couplings lay typically 10% from the measured ones, but small ones can be far off, and in four salts with nearly degenerate d orbitals Fe's Mössbauer splittings were mostly 1.6 to 3 times too large."}, "notes": ["The gradients are for atoms at rest. Vzz is the tensor's principal value of largest size. A coupling is the size of eQVzz/h, for the isotope's tabulated quadrupole moment Q (Stone, IAEA, INDC(NDS)-0833, 2021).", "Spin–orbit coupling is left out, which can move the gradients at and beside Sb. In our tests it moved some heavy elements' by next to nothing, and Bi's in Bi₂Se₃ by over half.", "The gradient at Pd is what is left of large parts that cancel. In our repeats of gradients over 0.3 × 10²¹ V/m² that passed our other checks, our DFT code's and VASP's sizes differed by over a quarter at 3 of 36 sites of Pd and 12 of 55 of Pt.", "The gradients are those of the magnetic state, whose order, uneven filling of the orbitals or slight distortion can give a site a gradient or an asymmetry that the structure's symmetry forbids. Where it makes a site's atoms differ, the largest is given. An NQR line leaves out the hyperfine field of that order, which would split it."], "caution": "Some of these results are doubtful; see the notes after them.", "values": {"sites": {"Ti": {"Vzz_1e21_V_per_m2": 1.86, "asymmetry": 0.99, "isotope": "49Ti", "quadrupole_coupling_size_MHz": 11.1, "highest_NQR_line_MHz": 2.13}, "Pd": {"Vzz_1e21_V_per_m2": -0.11, "asymmetry": 0.0, "isotope": "105Pd", "quadrupole_coupling_size_MHz": 1.83, "highest_NQR_line_MHz": 0.55}, "Si": {"Vzz_1e21_V_per_m2": 3.66, "asymmetry": 0.11}, "Sb": {"Vzz_1e21_V_per_m2": 6.42, "asymmetry": 0.89, "Vzz_axis": "at 63° to its shortest bond (to Pd)", "isotope": "121Sb", "quadrupole_coupling_size_MHz": 84.3, "highest_NQR_line_MHz": 22.7}}}, "structure": {"cell": {"a": 10.317, "c": 4.99}, "sites": [["Ti", "16j", 0.079, 0.294, 0.245], ["Pd", "2a", 0, 0, 0], ["Si", "4c", 0, 0.5, 0], ["Sb", "8i", 0.1521, 0.1521, 0.72]], "relaxed_in": "r²SCAN", "starting_structure": "a calculated one, made by putting other elements into a structure from the Materials Project or the Crystallography Open Database and relaxing it with the learned potential PET-OMat"}, "ground_state": {"method": "r²SCAN", "program": "our DFT code", "energy_above_hull_meV_per_atom": 0, "magnetic_order": "antiferromagnetic", "kind_of_order_is_decided_in_this_method": false}, "notes_on_the_results": {"notes": ["By Löwdin's projections, Sb's p orbital along the axis of Vzz holds 1.27 electrons, and the two across it 1.28 each on average. These counts move charge from anions to cations, so they compare only between sites with like neighbours, and to about 0.03 electron. In our tests an imbalance of under 0.2 electron followed the gradient poorly.", "At Ti, Pd and Si, a coarser mesh of k-points may change the gradient by up to a quarter, or by 0.04 × 10²¹ V/m² where it is small.", "Where the asymmetry is near 1, Vzz's sign and axis say little.", "The remaining notes are on the crystal's structure and ground state.", "The magnetic order is undecided, since the lowest states are too close to rank with confidence. DFT often gives a metal weak moments that the real one lacks, so this one's may not be real."]}, "run_times": {"this_property": ["Our DFT code, r²SCAN single point with electric field gradients, 2 runs (30 atoms, spin-polarised): 75 s (108 k-points) and 1.8 min (192 k-points) on 16 vCPUs (AMD EPYC).", "Our DFT code, r²SCAN single point (30 atoms, 160 k-points, spin-polarised): 2.0 min on 16 vCPUs (AMD EPYC).", "Together these used 81 vCPU-minutes."]}}